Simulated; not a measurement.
{"title": "Diffusion of Na through Nb₄N₃, by Nb vacancies", "series": ["Guests in Nb₄N₃, on the Nb site", "Na in conducting nitrides, on a metal's site"], "method": "Plane-wave PAW DFT in our DFT code, in a neutral periodic cell of the ideal crystal, of fixed size, at 0 K, with no zero-point energy or spin–orbit coupling. The learned potential PET-OMat-S 1.0 proposed starting structures, and gives none of the values. r²SCAN relaxed them with quicker settings: a 2×2×2 k-mesh, a smearing of 0.2 eV, coarser grids, larger cores for a host's late metals, and plane waves that fade out around 390 eV. r²SCAN's energies are single points at those structures, on a 6×6×6 mesh (interpolated from a coarser one) with that cutoff at 510 eV and a search for lower electronic and magnetic states, and are extrapolated from a smearing of 0.1 eV to none. PBEsol, RPBE and optB86b-vdW gave single points on the coarse mesh, with spin only where r²SCAN has moments and with those structures stretched to each one's own lattice, and take r²SCAN's correction for the mesh.", "search": "The potential found 23 forms and tried 75 paths between them. r²SCAN then made 16 relaxations, screened the saddles that could matter by single points, and made 12 climbing-image elastic bands, from bent starts. No saddle's vibrations were calculated. The search allows one vacancy, within 5.5 Å of the guest, and at most one host atom on a wrong site, so it leaves out clusters of vacancies. This is diffusion through the perfect lattice, while in a real film grain boundaries are often much faster.", "definitions": "The migration barrier is the highest saddle of the lowest path found on which the guest can travel without end, over the defect's lowest form. The pair has to travel as a whole, so the vacancy must also get round the guest, or leave it and come back. A binding energy is positive where the two attract. The activation energies are the highest saddle over the lone guest on its site, with and without the cost of making the vacancy, and hold at low temperature while few guests are paired. But where a vacancy costs less than the binding energy, most guests on these sites are paired in equilibrium, so the one with equilibrium vacancies counts from the pair, and equals the migration barrier. Clusters aren't allowed for. A guest that prefers another sort of site has to pay that difference too. A removed host atom goes to a reservoir at either of two limits. Each is where the host meets that pure element (body-centred cubic Nb; N₂ gas) or, if that comes first, where the other element's vacancies cost nothing. Each method has its own limits, which are named as in r²SCAN. These are outer bounds, which ignore antisites, the host's other compounds and any that the guest would form. A relaxation volume is by how much the defect would swell the crystal at a fixed shape (which the bulk modulus also assumes), and directions are on the conventional cell's three axes.", "known_errors": "Against measurements, the main method's activation energies with equilibrium vacancies, taken at a pure element's chemical potential or midway between the two and not at these records' narrower limits, were 51% off on average (2.25 eV, and at worst 101% too high, for Mo in MoSi₂) for 10 cases in TiC, ZrC, NbC, NiAl, MoSi₂, TiSi₂, CoSi₂ and TiN, and 9 were too high. That misses our mark for the values. The other functionals erred alike. The cell's size and the search's limits explain a part. The rest, which wasn't tested, is probably that real samples are off stoichiometry, and diffuse by clusters of defects or along boundaries. So diffusion in a real film may be many decades faster. The barrier wasn't checked apart from the other terms. In tests, a final mesh 1.6 times as dense moved 9 barriers by 0.01 eV on average (0.4% of their size, and 0.03 eV at most), and 21 vacancies' formation energies by 0.03 eV on average (1.4% of their size, and 0.13 eV at most). Cells of twice the size moved 14 barriers by 0.09 eV on average (3.0% of their size, and 0.39 eV at most), and 12 vacancies' formation energies by 0.07 eV on average (2.3% of their size, and 0.29 eV at most). VASP in our DFT code's place moved 7 barriers by 0.01 eV on average (0.3% of their size, and 0.02 eV at most), and 4 vacancies' formation energies by 0.01 eV on average (0.3% of their size, and 0.02 eV at most). The search can miss a lower path or form. Of 53 routes that a test searched again, twice as hard and with other potentials, 4 ended with a saddle or a resting form over 0.1 eV lower, and 2 with one that much higher, by up to 23% of the barrier. Binding energies are less sure in proportion. The denser mesh moved 7 of them by 0.03 eV on average (9% of their size, and 0.06 eV at most), and the larger cells moved 10 by 0.04 eV (10%, and 0.14 eV at most).", "host": {"name": "Nb₄N₃", "structure": "Nb₄N₃ type, which is rock salt with ordered vacancies on a quarter of the nitrogen sites", "space_group": "I4/mmm (139)", "r²SCAN lattice constants, Å": [4.396, 4.396, 8.615], "r²SCAN bulk modulus, GPa": 299, "supercell": "112 sites, at least 12.31 Å from their images", "formation energy, eV per atom": {"r²SCAN": -1.13, "PBEsol": -1.17, "RPBE": -0.84, "optB86b-vdW": -1.16}, "r²SCAN mean Bader charges, e": {"Nb": 1.36, "N": -1.82}, "r²SCAN chemical potentials, in eV from the pure elements'": {"Nb-rich (where N vacancies cost nothing)": {"Nb": -0.1, "N": -2.51}, "N-rich (where Nb vacancies cost nothing)": {"Nb": -1.73, "N": -0.34}}}, "values": {"migration barrier, eV": {"r²SCAN": 3.65, "PBEsol": 3.51, "RPBE": 3.37, "optB86b-vdW": 3.43}, "vacancy's formation energy, eV": {"against pure Nb": {"r²SCAN": 1.73, "PBEsol": 2.21, "RPBE": 1.45, "optB86b-vdW": 2.07}, "Nb-rich (where N vacancies cost nothing)": {"r²SCAN": 1.63, "PBEsol": 2.2, "RPBE": 1.37, "optB86b-vdW": 2.05}, "N-rich (where Nb vacancies cost nothing)": {"r²SCAN": 0.0, "PBEsol": 0.16, "RPBE": 0.0, "optB86b-vdW": 0.04}}, "activation energy with equilibrium vacancies, eV": {"Nb-rich (where N vacancies cost nothing)": {"r²SCAN": 5.25, "PBEsol": 5.74, "RPBE": 4.75, "optB86b-vdW": 5.5}, "N-rich (where Nb vacancies cost nothing)": {"r²SCAN": 3.65, "PBEsol": 3.7, "RPBE": 3.38, "optB86b-vdW": 3.49}}, "binding energy of the lowest pair, eV": {"r²SCAN": 0.03, "PBEsol": -0.03, "RPBE": -0.01, "optB86b-vdW": -0.02}, "activation energy at a fixed concentration of vacancies, eV": {"r²SCAN": 3.62, "PBEsol": 3.54, "RPBE": 3.38, "optB86b-vdW": 3.45}, "the path's highest hop that moves the guest": {"in which": "the guest moves 2.92 Å", "its top over the lowest pair, eV": {"r²SCAN": 2.56, "PBEsol": 2.53, "RPBE": 2.3, "optB86b-vdW": 2.53}}, "directions": "That barrier is for travel within the (0 0 1) plane or any equivalent. A vacancy that goes further than 5.5 Å from the guest wasn't tried, and might open more directions at that barrier.", "migration barrier in all three dimensions (an upper bound), eV": {"r²SCAN": 4.79, "PBEsol": 4.74, "RPBE": 4.44, "optB86b-vdW": 4.66}, "agreement": "r²SCAN, PBEsol, RPBE and optB86b-vdW put the migration barrier from 3.37 to 3.65 eV, a spread of 8% of r²SCAN's value."}, "rates": {"about": "Each is log₁₀ of a rate in s⁻¹, as ν exp(−E/kT) with that functional's energy. ν is 4.3 THz, the frequency in a sine-shaped well of the limiting hop's r²SCAN height, length and mass. That leaves out the entropy and the number of equivalent hops, which can add two or more decades, and an error of 0.1 eV is 0.75 decades at 400 °C.", "one pair's passages over the highest saddle": {"100 °C": {"r²SCAN": -36.7, "PBEsol": -34.8, "RPBE": -32.8, "optB86b-vdW": -33.7}, "400 °C": {"r²SCAN": -14.7, "PBEsol": -13.6, "RPBE": -12.6, "optB86b-vdW": -13.0}, "800 °C": {"r²SCAN": -4.5, "PBEsol": -3.8, "RPBE": -3.2, "optB86b-vdW": -3.5}}}, "the lowest form, in r²SCAN": {"form": "The guest is on a site of Nb, 0.05 Å from its centre. Empty site: Nb (4.1 Å from the guest).", "guest's nearest atoms' distances, Å": {"N": [2.25, 2.25, 2.25, 2.25, 2.34]}, "guest's Bader charge, e": 0.8, "guest's Bader volume, Å³": 6.3, "guest's moment, μB": 0.0, "relaxation volume, Å³": -2.3, "atoms around the guest (x y z from it, Å)": "N 0.00 -2.25 0.12; N -2.25 0.00 0.12; N 0.00 2.25 0.12; N 2.25 0.00 0.12; N 0.00 0.00 2.34; Nb -2.17 2.17 0.21; Nb -2.17 -2.17 0.21; Nb 2.17 -2.17 0.21; Nb 2.17 2.17 0.21; Nb 0.00 -2.30 -2.06; Nb -2.30 0.00 -2.06; Nb 2.30 0.00 -2.06; Nb 0.00 2.30 -2.06; Nb 0.00 -2.18 2.26; Nb 2.18 0.00 2.26; Nb -2.18 0.00 2.26; Nb 0.00 2.18 2.26"}, "the highest saddle, in r²SCAN": {"on a hop in which": "an atom of Nb moves 2.97 Å", "that atom's nearest atoms' distances, Å": {"N": [2.03, 2.43, 2.61, 2.63], "Nb": [2.59]}, "guest's nearest atoms' distances, Å": {"N": [2.23, 2.26, 2.26, 2.3, 2.33], "Nb": [2.81]}, "guest's Bader charge, e": 0.8, "guest's Bader volume, Å³": 6.3, "guest's moment, μB": 0.0, "relaxation volume, Å³": -1.3, "atoms around the guest (x y z from it, Å)": "N 2.22 -0.01 0.16; N -2.25 -0.09 0.20; N -0.01 2.25 0.14; N 0.16 -2.30 0.03; N -0.06 -0.03 2.33; Nb -1.39 -2.06 1.33; Nb -2.27 -0.06 -1.97; Nb 2.26 0.00 -2.02; Nb 0.00 2.28 -2.03; Nb -0.03 -2.26 -2.08; Nb 2.18 2.17 0.22; Nb -2.19 2.17 0.20; Nb 2.09 0.04 2.28; Nb 2.22 -2.18 0.14; Nb -0.02 2.19 2.27; Nb -2.23 0.16 2.38"}, "path": {"about": "Energies here are r²SCAN's with the quicker settings, over form A, which is the lowest with the final ones. These hops can be repeated without end, and each round advances the guest by 2.2 Å along [0 1 0] on average.", "forms": {"A": {"energy, eV": 0.0, "form": "The guest is on a site of Nb, 0.05 Å from its centre. Empty site: Nb (4.1 Å from the guest)."}, "B": {"energy, eV": 0.05, "form": "The guest is on a site of Nb, 0.02 Å from its centre. Empty site: Nb (5.3 Å from the guest)."}, "C": {"energy, eV": 0.61, "form": "The guest is on a site of Nb, 0.03 Å from its centre. Empty site: Nb (5.4 Å from the guest)."}, "D": {"energy, eV": 0.48, "form": "The guest is on a site of Nb, 0.1 Å from its centre. Empty site: Nb (3.0 Å from the guest)."}, "E": {"energy, eV": 1.19, "form": "The guest is on a site of Nb, 0.03 Å from its centre. Empty site: Nb (3.1 Å from the guest)."}}, "hops": [{"from": "B", "to": "C", "in which": "an atom of Nb moves 3.02 Å", "top, eV": 3.25}, {"from": "C", "to": "D", "in which": "an atom of Nb moves 3.02 Å", "top, eV": 3.62}, {"from": "D", "to": "E", "in which": "an atom of Nb moves 2.97 Å", "top, eV": 3.63}, {"from": "E", "to": "D", "in which": "an atom of Nb moves 2.97 Å", "top, eV": 3.63}, {"from": "D", "to": "D", "in which": "the guest moves 2.92 Å", "top, eV": 2.56}, {"from": "D", "to": "C", "in which": "an atom of Nb moves 3.02 Å", "top, eV": 3.62}, {"from": "C", "to": "B", "in which": "an atom of Nb moves 3.02 Å", "top, eV": 3.25}]}, "run_times": ["r²SCAN relaxation of the perfect supercell, in our DFT code (112 atoms): 61 s on 16 vCPUs (AMD EPYC).", "r²SCAN single points at the full cutoff, on the fine mesh with a search for lower electronic states, and on the coarse mesh, in our DFT code, 2 runs (111 to 112 atoms): 877 to 1,091 s each on 16 vCPUs (AMD EPYC).", "single points in PBEsol, RPBE, optB86b-vdW, in our DFT code, 2 runs (111 to 112 atoms): 123 to 143 s each on 8 vCPUs (AMD EPYC).", "relaxations of a reference crystal or molecule in each functional, in our DFT code, 8 runs (1 to 7 atoms): 7 to 106 s each on 8 vCPUs (AMD EPYC).", "a search for forms and paths with the learned potential PET-OMat-S 1.0, which only proposes structures (111 atoms): 435 s on 8 vCPUs (Intel Xeon).", "a stretch of the search for the lowest path, which is many r²SCAN relaxations and elastic bands, in our DFT code (111 atoms): 238 s on one H100.", "r²SCAN single points at the full cutoff, on the fine mesh with a search for lower electronic states, and on the coarse mesh, in our DFT code, 8 runs (111 to 112 atoms): 42 to 51 s each on one H100.", "single points in PBEsol, RPBE, optB86b-vdW, in our DFT code, 2 runs (111 to 112 atoms): 12 to 56 s each on one H100.", "a search for single sites' forms with the learned potential PET-OMat-S 1.0, which only proposes structures, 2 runs (111 to 112 atoms): 86 to 933 s each on 4 vCPUs (AMD EPYC).", "r²SCAN relaxations of one site, in our DFT code, 2 runs (111 to 112 atoms): 192 to 590 s each on 8 vCPUs (AMD EPYC, Intel Xeon 6975P-C)."]}